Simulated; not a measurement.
{"formula": "Nb14WIr", "space_group": "Cmmm", "property": "optical response and colour of a metal", "method": {"name": "r²SCAN", "program": "dft", "known_error": "In our tests on 21 metals, its reflectance near 633 nm missed the measured one by 4 percentage points in the median, but by 19 to 28 in copper, TiN and AuAl₂, and in an earlier test by 38 in VN."}, "notes": ["The spectrum is that of independent particles, without local fields or spin–orbit coupling. The free electrons' damping isn't calculated, but taken as 0.1 eV. The transitions between bands are smeared by 0.1 eV, and their lifetimes, which would smooth peaks and dips, are left out.", "A reflectance is a flat surface's at normal incidence, and the colour is that of its mirror reflection in daylight. They and ε are means over polarisations. The film is free-standing and has that mean ε, and the sunlight is AM1.5G. The sphere is far smaller than the wavelength, and a value for a range is a mean over photon energy.", "The lowest plasmon is taken as the first energy at which ε₁ rises through zero with an ε₂ under 2, or under 5 if that zero is sharp. The strongest peak of energy loss can lie far higher. Over 8 eV ε₁ often grazes zero, so the plasmon can be many eV wide, and another zero could have counted. Its energy hasn't been tested against measurement."], "values": {"unscreened_plasma_energy_of_free_electrons_eV": 6.09, "least_unscreened_plasma_energy_over_polarisations_eV": 5.14, "polarisation_of_plasmon_and_onset": "along a", "lowest_plasmon_eV": 11.25, "interband_onset_eV": null, "reflectance_percent": {"450 nm": 57, "550 nm": 61, "633 nm": 63, "650 nm": 63}, "permittivity_at_633_nm": {"ε1": -6.5, "ε2": 26}, "interband_ε2": {"0.5 eV": 104, "0.75 eV": 45, "1 eV": 34, "1.25 eV": 34, "1.5 eV": 29, "2 eV": 25, "3 eV": 19, "5 eV": 20}, "plasmonic_quality_−ε1/ε2_at_633_nm": 0.25, "colour_CIELAB": {"L*": 82, "a*": 0, "b*": 3, "C*": 3}, "sunlight_absorbed_by_an_opaque_piece_percent": 31, "daylight_through_a_10_nm_film_percent": 17, "width_of_hyperbolic_range_eV": 0.0, "absorption_of_a_small_sphere_in_water_um2_per_um3": {"400 to 700 nm": 12, "700 to 1350 nm": 3.7}, "mean_interband_ε2_from_800_to_2500_nm": 42}, "structure": {"cell": {"a": 6.515, "b": 9.318, "c": 9.24}, "sites": [["Nb", "2a", 0, 0, 0], ["Nb", "2b", 0.5, 0, 0], ["Nb", "4e", 0.25, 0.25, 0], ["Nb", "4f", 0.25, 0.25, 0.5], ["Nb", "8n", 0, 0.25, 0.2526], ["Nb", "8o", 0.2518, 0, 0.2578], ["W", "2c", 0.5, 0, 0.5], ["Ir", "2d", 0, 0, 0.5]], "relaxed_in": "r²SCAN", "starting_structure": "a calculated one from the Alexandria database"}, "ground_state": {"method": "r²SCAN", "program": "dft", "energy_above_hull_meV_per_atom": 13, "magnetic_order": "none"}, "notes_on_the_results": {"notes": ["The free electrons' plasma energy is 6.09 eV (7.1 along a, 5.9 along b and 5.1 along c). The plasmon is given for light polarised along a, where the crystal conducts best. That polarisation's ε₁ first rises through zero at 4.14 eV, but with an ε₂ of 16 that is too damped to count as a plasmon. The lowest zero that is sharp, or has little loss, is the plasmon at 11.25 eV.", "Up to 8 eV, the mean ε₂ of the transitions between bands has a local peak of 22 at 4.7 eV. For light polarised along a, the ε₂ of the transitions between bands is already over 1 at 0.3 eV, the lowest energy that is looked at, so no onset is given. A clear window, in which it stays under 1 just above the plasmon, is looked for only where the plasmon lies under 5 eV.", "At 633 nm, depending on the polarisation, it reflects 63% along a, 61% along b and 63% along c, a contrast of 2 points.", "The absorption of a small sphere of it in water has no strong, clear peak between 0.5 and 5 eV, but rises to 25 μm² per μm³ by 5 eV. The sphere's plasmon needs ε₁ near −3.5 and a small ε₂.", "From 3.84 eV to 4.13 eV, ε₁ is negative for one polarisation and positive for another. But to count as hyperbolic it has to be larger in size than ε₂ in both, and no such range is 0.05 eV wide. Within that stretch it comes nearest at 3.93 eV, where ε is −0.90 + 15i along a, 0.93 + 15i along b and −0.35 + 15i along c."]}, "run_times": {"this_property": ["r²SCAN single point with independent-particle optics (16 atoms, 240 k-points, 120-point k-mesh for the optics, 274 bands, k·p interpolation between the k-points): 83 s on 16 vCPUs (Intel Xeon)."]}}